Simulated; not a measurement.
{"formula": "C28H32O4S2", "space_group": "P-1", "property": "spin–orbit splittings at the band edges", "method": {"name": "r²SCAN with spin–orbit coupling", "program": "dft", "known_error": "In our tests on 11 semiconductors with no atom heavier than tellurium, r²SCAN's split-off energies were typically 5% under the measured ones (in Carrier and Wei, arXiv:cond-mat/0403409), while its gaps are usually too narrow, and its spin splittings have had only one test against measurement (Sakano et al., arXiv:1205.3005)."}, "notes": ["The bands, and so the gap, were made self-consistent with spin–orbit coupling, with no atom moved.", "The crystal has an inversion, which with time reversal keeps every level twofold, so no band's spins are split.", "Coordinates of k are in the reciprocal axes of the conventional cell."], "caution": "The crystal's structure or ground state is in some doubt; see the notes after the results.", "values": {"r²SCAN_gap_without_the_coupling_eV": 1.37, "r²SCAN_gap_with_the_coupling_eV": 1.37, "valence_top_at": "near k = (0, 0, 0.33)", "conduction_bottom_at": "zone-boundary point k = (0, 0.5, 0)", "valence_spin_splitting_meV": 0, "valence_spin_splitting_coefficient_α_eV_Å": 0, "conduction_spin_splitting_meV": 0, "conduction_spin_splitting_coefficient_α_eV_Å": 0}, "structure": {"cell": {"a": 5.986, "b": 6.898, "c": 14.555, "alpha": 92.18, "beta": 94.54, "gamma": 96.57}, "sites": [["C", "2i", 0.0027, 0.0535, 0.1634], ["C", "2i", -0.0007, 0.7295, 0.8138], ["C", "2i", 0.0548, 0.3932, 0.6429], ["C", "2i", 0.1441, 0.5547, 0.4071], ["C", "2i", 0.1733, 0.7784, 0.0887], ["C", "2i", 0.1841, 0.703, 0.7487], ["C", "2i", 0.1883, 0.9992, 0.1053], ["C", "2i", 0.1995, 0.5001, 0.7112], ["C", "2i", 0.2834, 0.6681, 0.4717], ["C", "2i", 0.3595, 0.7125, 0.0341], ["C", "2i", 0.3789, 0.2186, 0.6945], ["C", "2i", 0.3819, 0.3964, 0.7398], ["C", "2i", 0.3774, 0.2898, 0.4179], ["C", "2i", 0.4738, 0.5925, 0.5126], ["H", "2i", 0.0191, 0.9797, 0.2285], ["H", "2i", 0.0081, 0.7249, 0.0529], ["H", "2i", 0.0283, 0.6497, 0.8765], ["H", "2i", 0.1621, 0.0069, 0.8709], ["H", "2i", 0.165, 0.3317, 0.2196], ["H", "2i", 0.1608, 0.7978, 0.6911], ["H", "2i", 0.1799, 0.0699, 0.0391], ["H", "2i", 0.1753, 0.7105, 0.1557], ["H", "2i", 0.2532, 0.8159, 0.4896], ["H", "2i", 0.3479, 0.757, 0.785], ["H", "2i", 0.3535, 0.0535, 0.1408], ["H", "2i", 0.338, 0.5541, 0.0216], ["H", "2i", 0.3611, 0.779, 0.9671], ["H", "2i", 0.4979, 0.1126, 0.7015], ["H", "2i", 0.5126, 0.4544, 0.7926], ["H", "2i", 0.4744, 0.2462, 0.9291], ["O", "2i", 0.189, 0.3703, 0.3842], ["O", "2i", 0.4019, 0.1283, 0.3875], ["S", "2i", 0.151, 0.1716, 0.6158]], "relaxed_in": "r²SCAN+rVV10", "starting_structure": "a measured one from the Crystallography Open Database"}, "ground_state": {"method": "r²SCAN+rVV10", "program": "dft", "energy_above_hull_meV_per_atom": 144, "magnetic_order": "none"}, "notes_on_the_results": {"notes": ["Without the coupling, neither edge is a threefold level that lies clear of the other bands, so no split-off energy is given.", "The remaining notes are on the crystal's structure and ground state.", "Its volume ends 7% smaller than in the measured structure from which it began. The calculation leaves out thermal and zero-point expansion.", "In our tests on crystals of molecules, so narrow a gap in r²SCAN+rVV10 was typically 25 to 40% narrower than HSE06's, which may itself be too narrow."]}, "run_times": {"this_property": ["r²SCAN single point, 2 runs (66 atoms): 11 s (18 k-points) and 36 s (72 k-points) on 16 vCPUs (Intel Xeon).", "r²SCAN single point with band energies, 3 runs (66 atoms, 18 k-points): from 8 s (bands at 15 k-points) to 43 s (bands at 82 k-points) on 16 vCPUs, summing to 69 s.", "r²SCAN+SOC single point with band energies (66 atoms, 18 k-points, with a search for the band edges over many further k-points): 47 s on 16 vCPUs (Intel Xeon).", "Together these used 43 vCPU-minutes."]}}